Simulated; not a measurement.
{"fragment": "CCHCHCHC(C)CC", "formula": "C8H3", "face": "Mo(321)", "about": "Part of a network of reactions for the thermal atomic layer deposition of Mo on itself. The slab was cut from the crystal at rev-vdW-DF2's lattice (a = 3.149 Å), and is 8.2 Å thick, with its lowest 45% of atoms held. It has narrow (110) terraces, between close-packed steps. In rev-vdW-DF2's tests of this slab with Cl, CO and an adatom, a finer k-mesh than the energies' moved an energy of adsorption by up to 0.02 eV (0.9%), a wider cell (where the site was the same) by 0.010 eV (0.5%), and more held layers by 0.007 eV (0.4%), where the percentages are of those energies' mean size.", "method": "Plane-wave PAW DFT. rev-vdW-DF2 made the structures and vibrations, from starts that learned potentials proposed, and r²SCAN+rVV10, optB88-vdW and RPBE are single points on those structures. optB88-vdW is close kin to rev-vdW-DF2, so their agreement shows little, and RPBE has no dispersion, so it binds large fragments too weakly. A star marks what is adsorbed. Each fragment is alone in its cell on a clean face, where a film that grows is crowded and rough. Energies are electronic, with no zero-point energy unless they say so. The slab is Mo66, with its lowest 30 atoms held, in a cell of 1.11 nm² by 25 Å, with a dipole correction. Its k-mesh is 2×2 shifted for structures and 3×3 for energies, which are extrapolated from a Gaussian smearing of 0.2 eV. Each energy had a search for lower electronic states. rev-vdW-DF2's also tested for a magnet, and the other methods have spin only where it found one. Free molecules and solids were relaxed in rev-vdW-DF2 too, in cells and meshes of their own, and each method has one cutoff for them and the slab. Atoms count as bonded within 1.22 times the sum of their covalent radii plus 0.1 Å, and hollows of different stacking aren't told apart. Wavenumbers are with the slab held still, so by the reduced mass the stretch of a bond to one of its atoms is too low, by up to about half where that atom is much the lighter.", "search": "The learned potential PET-MAD relaxed 112 starts, which were made by docking it at random sites. It then tried 96 changes to the lowest. Another learned potential relaxed 144 more starts. DFT relaxed 2 of the proposed structures.", "known_errors": ["Against 9 binding energies of H, O and small molecules on Ru, Rh and Ir, derived from measurements, the mean absolute error was 0.33 eV (29% of the mean size) in rev-vdW-DF2, 0.49 (43%) in r²SCAN+rVV10, 0.33 (29%) in optB88-vdW and 0.29 (25%) in RPBE. In rev-vdW-DF2, all of them were too strong. RPBE's error is mostly that of NH₃ and two alkanes, which it binds too weakly or not at all. In rev-vdW-DF2, 7 differences between them of over 0.2 eV (0.61 on average) were 25% off, and 100% had the right sign. So rev-vdW-DF2 missed our pass mark (0.2 eV and 25%, with differences under 50% off and 85% right in sign). Trends between faces are barely tested. No measured case had a halogen, a precursor or a large ligand, or was on Mo or a compound.", "A random 75 early fragments were searched again, about three times as hard and from another seed. In rev-vdW-DF2 that found a state over 0.1 eV lower (3% of a mean formation energy) in 6 of them, by at most 0.8 eV. The larger ones among them had had about 50 to 65 starts on PET-MAD, where later ones have 112."], "first_starts_that_became_something_else_on_PET-MAD": {"CCHCHCHCCCC*": 4, "cyclo[C(C)CCCCHCHCH]*": 4, "CHCCHCHC(C)CC*": 3, "cyclo[C(CC)CCCHCHCH]*": 3, "others": 12}, "formation_energy_eV": {"reaction": "8 CH4(g) → CCHCHCHC(C)CC* + 14.5 H2(g)", "rev-vdW-DF2": 6.86, "r²SCAN+rVV10": 7.79, "optB88-vdW": 7.15, "RPBE": 9.76, "range": "2.90 eV, 37% of their mean size (0.93 eV without RPBE)", "signs": "agree"}, "in_rev-vdW-DF2": {"bonded": "C to 3 Mo (×4); C to 2 Mo (×3); C to 1 Mo", "bonds_to_the_slab_Å": {"C1–Mo(s)": [2.06, 2.18, 2.39], "C2–Mo(s)": [2.17, 2.36, 2.65], "C3–Mo(s)": [2.42, 2.68], "C4–Mo(s)": [2.06, 2.07, 2.18], "C5–Mo(s)": [2.45, 2.61], "C7–Mo(s)": [2.25], "C9–Mo(s)": [2.64, 2.65], "C11–Mo(s)": [2.08, 2.13, 2.18]}, "own_bonds_Å": {"C1–C2": 1.41, "C2–C3": 1.53, "C3–C4": 1.43, "C3–C5": 1.45, "C5–C7": 1.46, "C7–C9": 1.46, "C9–C11": 1.44}, "bader_charge_e": -3.48, "bader_charges_e": {"C1": -0.81, "C2": -0.49, "C3": -0.09, "C4": -0.81, "C5": -0.2, "C7": -0.2, "C9": -0.17, "C11": -0.8}, "work_function_eV": {"clean": 4.45, "with_it": 4.3}, "d_band_centre_of_the_bonded_atoms_when_clean_eV": -0.2, "largest_move_of_a_slab_atom_Å": 0.2, "wavenumbers_cm-1": "152 237 247 293 315 333 355 404 426 428 464 471 511 545 589 655 693 710 786 821 864 893 1018 1106 1167 1209 1259 1298 1346 1366 2735 3019 3034", "poses_and_their_eV_above_it_on_the_structures_mesh": [["C to 3 Mo (×4); C to 2 Mo (×3); C to 1 Mo", 0.0], ["C to 4 Mo (×2); C to 3 Mo (×2); C to 1 Mo (×4)", 0.2]], "structure_Å": "C1 0.00 0.00 0.27; C2 -1.31 -0.22 0.75; C3 -2.23 0.98 1.00; C4 -1.89 2.16 0.27; C5 -3.43 0.90 1.80; H6 -3.46 0.17 2.62; C7 -4.48 1.91 1.89; H8 -5.18 1.72 2.71; C9 -4.77 3.16 1.19; H10 -5.68 3.63 1.64; C11 -4.01 4.09 0.40; Mo(s) -1.09 -0.29 -1.60; Mo(s) -0.07 2.19 -0.70; Mo(s) 1.83 0.29 -0.63; Mo(s) -1.11 -2.77 0.05; Mo(s) -3.20 -1.02 0.05; Mo(s) -3.04 1.57 -1.49; Mo(s) -2.16 4.05 -0.55; Mo(s) -5.16 0.79 0.07; Mo(s) -5.06 3.49 -1.42; Mo(s) -4.12 5.97 -0.59"}, "run_times": ["a search for a fragment's poses with the learned potential PET-MAD (77 atoms): 545 s on 16 vCPUs (AMD EPYC).", "relaxations with a learned potential, and not DFT (77 atoms): 21 s on one shared H100.", "rev-vdW-DF2 relaxation of a slab, 3 runs (66 to 77 atoms): 29 to 100 s each on 16 vCPUs (AMD EPYC).", "rev-vdW-DF2 single point on a slab, with a search for lower electronic states, 3 runs (66 to 77 atoms): 16 to 1,363 s each on 16 vCPUs (AMD EPYC, Intel Xeon).", "r²SCAN+rVV10 single point on a slab, with a search for lower electronic states, 2 runs (66 to 77 atoms): 117 to 498 s each on 16 vCPUs (AMD EPYC, Intel Xeon).", "optB88-vdW single point on a slab, with a search for lower electronic states, 2 runs (66 to 77 atoms): 36 to 68 s each on 16 vCPUs (AMD EPYC).", "RPBE single point on a slab, with a search for lower electronic states, 2 runs (66 to 77 atoms): 34 to 173 s each on 16 vCPUs (AMD EPYC, Intel Xeon).", "rev-vdW-DF2 force constants of an adsorbate by finite differences in the DFT code, 2 runs (77 atoms): 525 to 811 s each on 16 vCPUs (AMD EPYC, Intel Xeon)."]}